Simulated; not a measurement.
{"formula": "Na2InF5", "space_group": "Cmcm", "property": "refractive index and optical absorption", "method": {"name": "r²SCAN by independent particles, moved to HSE06's gap, without excitons, local fields, phonons or spin–orbit coupling", "program": "dft", "known_error": "In our tests on 54 crystals with direct gaps over 1.2 eV, it missed the refractive index measured below the gap by 3% on average, while Abbe numbers were about a quarter too high, and absorption near the edge was often only half the measured."}, "notes": ["The onsets rest on HSE06's gap, which is too narrow in such halides, and leave out excitons, which lower a real edge and so take back part of that error. In our tests on five, that gap lay from 1.5 eV under the measured edge of absorption to 0.3 above it.", "The remaining notes are on the crystal's structure and ground state.", "The gap of a halide in r²SCAN is typically 25 to 35% too narrow, by our tests."], "values": {"refractive_index_at_long_wavelengths": 1.35, "electronic_permittivity": 1.82, "refractive_index_at_589_nm": 1.36, "refractive_index_at_589_nm_by_polarisation": {"along a": 1.35, "along b": 1.35, "along c": 1.37}, "birefringence_at_long_wavelengths": 0.018, "birefringence_at_589_nm": 0.019, "abbe_number": 77, "onset_of_direct_absorption_at_1_per_μm_eV": 7.39, "onset_above_band_gap_eV": 0.45, "onset_of_direct_absorption_at_10_per_μm_eV": 7.87, "direct_absorption_at_589_nm_per_μm": 0, "efficiency_of_an_ideal_solar_cell_0.5_μm_thick_by_direct_absorption_percent": 0.0}, "structure": {"cell": {"a": 4.175, "b": 11.259, "c": 10.963}, "sites": [["Na", "8f", 0, 0.1404, 0.0621], ["In", "4c", 0, 0.8248, 0.25], ["F", "4c", 0, 0.284, 0.25], ["F", "8f", 0, 0.0466, 0.62], ["F", "8f", 0, 0.2903, 0.6009]], "relaxed_in": "r²SCAN", "starting_structure": "a calculated one from the Open Quantum Materials Database"}, "ground_state": {"method": "r²SCAN", "program": "dft", "energy_above_hull_meV_per_atom": 27, "magnetic_order": "none"}, "notes_on_the_results": {"notes": ["Every transition is moved up by 1.31 eV, which makes the least direct gap 6.96 eV, as in HSE06. That is also its band gap, to within 0.02 eV.", "The transition across r²SCAN's least direct gap, at Γ, is weak: its Kane energy 2|p|²/m is 0.10 eV, as a mean over polarisations (0.00 along a, 0.00 along b and 0.29 along c). The first transition at that point whose mean Kane energy is 1 eV or more lies 0.66 eV higher.", "Direct absorption that is under 1 per μm, but can still matter in a thick piece, begins at the least direct gap of 6.96 eV.", "Some polarisation reaches 1 per μm at 7.24 eV, and at 7.53 eV all of them do, a spread of 0.29 eV. By axis, it is first reached at 7.53 eV along a, 7.37 eV along b and 7.24 eV along c.", "Up to 14 eV, the mean ε₂, smoothed by 0.1 eV, has peaks of 0.92 at 9.4 eV, 0.83 at 11.5 eV and 0.97 at 13.3 eV."]}, "run_times": {"this_property": ["HSE06 single point with band energies (16 atoms, 24 k-points, bands at 3 k-points): 16 s on 16 vCPUs (Intel Xeon).", "r²SCAN single point with independent-particle optics (16 atoms, 80 k-points, 40-point k-mesh for the optics, 123 bands, k·p interpolation between the k-points): 94 s on 4 vCPUs (Intel Xeon).", "r²SCAN single point with independent-particle optics (16 atoms, 80 k-points, 1 k-point for the optics, 36 empty bands): 31 s on 4 vCPUs (Intel Xeon).", "Together these used 13 vCPU-minutes."]}}